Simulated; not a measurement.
{"formula": "Ba5SrBi4", "space_group": "C2/m", "property": "band gap", "method": {"name": "HSE06, without phonons or spin–orbit coupling, but for the values that name the coupling", "program": "dft", "known_error": "In our tests on 27 semiconductors to which it gave under 1 eV, HSE06 missed the measured gap by 0.2 eV on average."}, "notes": ["The change that spin–orbit coupling makes to the gap is from HSE06 made self-consistent with it.", "In our tests on 16 gaps under 4 eV, HSE06 with the coupling was 0.2 eV narrower than measured on average, and it can be 1 eV narrower in an ionic crystal.", "Coordinates of k are in the reciprocal axes of the conventional cell."], "caution": "Some of these results are doubtful; see the notes after them.", "structure": {"cell": {"a": 18.2, "b": 5.764, "c": 8.634, "beta": 89.9}, "sites": [["Ba", "2a", 0, 0, 0], ["Ba", "4i", 0.3411, 0, 0.9857], ["Ba", "4i", 0.3414, 0, 0.5179], ["Sr", "2c", 0, 0, 0.5], ["Bi", "4i", 0.1852, 0, 0.2498], ["Bi", "4i", 0.485, 0, 0.2549]], "relaxed_in": "r²SCAN+rVV10", "starting_structure": "a calculated one from the Alexandria database"}, "values": {"band_gap_eV": 0.08, "gap_type": "indirect, but nearly direct", "valence_top_at": "zone-boundary point k = (1, 0, 0)", "conduction_bottom_at": "Γ", "least_direct_gap_eV": 0.09, "least_direct_gap_at": "Γ", "band_gap_with_spin_orbit_eV": 0.0}, "ground_state": {"method": "r²SCAN+rVV10", "program": "dft", "energy_above_hull_meV_per_atom": 75, "band_gap_eV": 0.0, "band_gap_with_spin_orbit_eV": 0.0, "magnetic_order": "none"}, "notes_on_the_results": {"notes": ["With the coupling, any gap is under 0.05 eV.", "The remaining notes are on the crystal's structure and ground state.", "The ground state's bands, in r²SCAN+rVV10, touch or overlap only slightly, and that functional can close a real gap.", "Spin–orbit coupling takes the ground state's density of states at the Fermi level from 0.07 to 0.09 per eV per atom."]}, "run_times": {"this_property": ["HSE06 single point with band energies, 3 runs (10 atoms, 48 k-points): from 26 s to 28 s (both of those: bands at 5 k-points) on 32 vCPUs (AMD EPYC), summing to 82 s.", "HSE06 single point with band energies, 6 runs (10 atoms): from 17 s (15 k-points, bands at 5 k-points) to 31 s (30 k-points, bands at 5 k-points) on 16 vCPUs, summing to 2.5 min.", "HSE06+SOC single point with band energies (10 atoms, 30 k-points, bands at 2 k-points): 3.0 min on 16 vCPUs (AMD EPYC).", "Together these used 2.2 vCPU-hours."]}}